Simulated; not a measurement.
{"formula": "YPtZn", "space_group": "Pnma", "property": "orbital make-up of the electronic states", "method": {"name": "r²SCAN, with Löwdin's projections of the states", "program": "our DFT code", "known_error": "In our tests on 61 crystals, our DFT code and VASP agreed within 0.05 eV on a centre and 1 point on a share nine times in ten, but another choice of orbitals often changes a share by 10 to 60% of itself, and typically moves a centre by 0.1 eV, or by 0.3 for an early metal's d and 0.7 for a metal's p."}, "notes": ["Our DFT code projects the states on free atoms' orbitals, made orthogonal by Löwdin's method, and our own script averages over energy, so counts and shares are approximate.", "A shell's centre is the mean energy of the middle 80% of its filled states, over all its element's atoms, and its marks are the means around their 10% and 90% points. Its count includes its share of the bonds, so a formally empty shell has one too.", "In our tests against measurement (in arXiv:1505.05245 and arXiv:2007.11150), r²SCAN put the d states of Zn and Cd 1.6 to 3.2 eV too high.", "Energies are from the Fermi level, and states are counted down to −12 eV, or −17 for Y 4d and Zn 3d. A shell may have gaps between its marks, so its centre is a mean and needn't be a level. Weight in a distant band can pull a mark far out, and the centre too.", "Densities of states are of both spins, and are converged to about 5%, except beside narrow peaks and in dips. Those at the Fermi level are averaged over about 0.1 eV, so beside a steep edge they take in its tail.", "The rest of the states lies in shells that aren't named, such as most elements' outer s, or in no orbital, as between the atoms. Most metals' empty p shells aren't projected on, so their neighbours' counts and shares take in part of that weight.", "The d shell of Y is wide enough to take in part of the neighbours' states, so its weight in the filled states and at the Fermi level can be too high.", "These states are calculated without spin–orbit coupling, which would split Pt 5d."], "caution": "The crystal's structure or ground state is in some doubt; see the notes after the results.", "values": {"filled_shells": {"Y 4d": {"electrons_per_atom": 2.2, "centre_eV": -2.8, "lower_mark_eV": -5.7, "upper_mark_eV": -0.3}, "Pt 5d": {"electrons_per_atom": 9.1, "centre_eV": -3.58, "lower_mark_eV": -4.8, "upper_mark_eV": -2.7}, "Zn 3d": {"electrons_per_atom": 10.0, "centre_eV": -7.34, "lower_mark_eV": -7.5, "upper_mark_eV": -6.9}}, "states_at_the_fermi_level_per_eV_per_atom": 0.48, "mean_states_per_eV_per_atom_in_ranges_from_the_fermi_level": {"−1.5 to 0 eV": 0.38, "−0.3 to 0 eV": 0.54, "0 to 0.3 eV": 0.46, "0 to 1.5 eV": 0.58}, "shares_at_the_fermi_level_percent": {"Y 4d": 51, "Pt 5d": 11, "Zn 3d": 1, "the rest": 38}, "states_at_the_fermi_level_per_eV_per_atom_of_its_element": {"Y 4d": 0.73, "Pt 5d": 0.15, "Zn 3d": 0.008}}, "structure": {"cell": {"a": 6.933, "b": 4.144, "c": 8.091}, "sites": [["Y", "4c", 0.0389, 0.25, 0.1878], ["Pt", "4c", 0.2566, 0.25, 0.8823], ["Zn", "4c", 0.1412, 0.25, 0.5652]], "relaxed_in": "r²SCAN", "starting_structure": "a calculated one from the Materials Cloud three-dimensional crystals database, as copied in the data set Massive Atomic Diversity"}, "ground_state": {"method": "r²SCAN", "program": "our DFT code", "energy_above_hull_meV_per_atom": 0, "magnetic_order": "none"}, "notes_on_the_results": {"notes": ["Within 1.5 eV of the Fermi level the density of states, per eV and atom and averaged over about 0.1 eV, is highest (0.91) at +0.90 eV. It stays above half of that from −0.47 to +1.33 eV. Within 1.5 eV of the Fermi level it is lowest (0.22) at −1.10 eV.", "The remaining notes are on the crystal's structure and ground state.", "Learned potentials relaxed some other structures of this formula and put them higher, and DFT didn't calculate them, so one may still be lower."]}, "run_times": {"this_property": ["Our DFT code, r²SCAN single point with density of states (12 atoms, 225 k-points, 1,280-point k-mesh for the density of states): 22 s on 16 vCPUs (AMD EPYC)."]}}